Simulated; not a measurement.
{"material": "amorphous SiO₂/largely crystalline HfO₂ with an oxide layer of Rb", "family": "dipole layers between amorphous silica and largely crystalline hafnia", "design": {"dopant": "Rb", "codopant": null, "share": 50}, "added_cations_1e14_per_cm2": {"Rb": 7.26}, "method": "Learned potentials made this structure. NEP89 quenched the two films, and PET-MAD relaxed them, and then, with every mass set to 25 u, melted the middle of the stack at 5000 K, held it at 3200 K for 4.5 ps, cooled it to 1400 K in 9 ps and then to 100 K, and relaxed it. r²SCAN at 500 eV (PAW, Γ point, dipole correction) then relaxed it for up to 12 steps, towards 0.12 eV/Å. Atoms tagged 0 stayed where the potentials put them, and those tagged 2 moved as one body. The undoped stacks' and crystalline oxides' values were calculated beforehand in the DFT code, with the same PAW files. A threshold shift is the vacuum step of a blank, which is the same stack with a layer of HfO₂, less this stack's.", "check_against_measurements": "This method missed its check: for six elements, differences between mean shifts were 0.32 V off, where 0.25 was allowed and predicting no change gives 0.44. That supports a large change's direction, and not its size. The other quantities are unchecked. No measured shift was compared for Rb.", "limits": "There is no silicon channel, gate metal or fixed charge, and the layer was put at the interface by hand. The potentials have no explicit long-range electrostatics. PET-MAD's energies favour large dipoles more than r²SCAN's do, so it probably exaggerates differences between layers. The slab's free faces can set its gap. The melt's height is fixed by an assumed volume for each oxide, which the added thickness mostly repeats.", "note": "This is one small glass. Its step scatters from glass to glass by 0.6 to 1.2 V, depending on the layer, so only the mean of many is a prediction. A state's shares are as the DFT code divides it among the atoms, and another division would give other shares.", "zero_of_the_shifts": "The blank only adds HfO₂ to HfO₂, which should shift nothing, yet its vacuum step lies 0.26 ± 0.05 V from that of the stack with no layer, for an unknown cause. So the zero of these shifts is unsure by about that much, and those from the blank were mostly more negative than the measured ones.", "threshold_shift_of_all_cells_V": {"mean": -2.166, "standard_error": 0.126, "cells": 112, "mean_from_the_stack_with_no_layer": -1.906}, "left_out_of_the_mean_because": "the gap was under 0.2 eV", "r2SCAN": {"vacuum_step_hafnia_less_silica_eV": 4.082, "slab_gap_eV": 0.048, "highest_filled_state_shares": {"O": 0.95, "Si": 0.0, "Hf": 0.05, "Rb": 0.0}, "lowest_empty_state_shares": {"O": 0.71, "Si": 0.25, "Hf": 0.0, "Rb": 0.04}, "threshold_shift_V": -5.778, "largest_force_left_eV_per_angstrom": 0.583, "dopants": {"Rb": {"effective_coordination_number": 4.13, "oxygen_bond_angstrom": 2.808, "share_of_its_oxygens_on_Si": 0.52, "share_of_its_oxygens_on_Hf": 0.48}}, "Si_O_Si_bridges": 47, "oxygens_on_one_Si": 2, "O_O_bonds": 0}, "structure_from_the_learned_potentials": {"cell_angstrom": [10.5, 10.5, 30.0], "elements": "O O O O O Si Si O O O O O O O Si O O Si O O O Si Si Si Si O O Si O O O Si O Si O O O O O O O Si O O O Si O Si O O Si Si O O Si O Si O O Si Si O O O Si O Si O O Si O Si O O O O Hf Hf O Hf Hf O O O O O O O O Hf O O Hf Hf O Hf O Hf Hf O O O Hf O Hf Hf O Hf O Hf O O O O Hf O Hf Hf O Hf O Hf O Hf O O O O O O O O O O O O O O O Hf Hf Hf O O Rb O Rb O Rb O Rb Rb O Rb Rb Rb", "tags": "000100001100000111100001011101001111100100100110101111101101001110011110211212212211111222212122211111211222112122121222111211122212112221212112111111111111", "positions_angstrom": [[8.595, 2.858, 5.404], [7.49, 2.323, 7.715], [4.572, 2.184, 7.999], [4.356, 6.401, 12.102], [8.938, 7.068, 8.656], [7.246, 3.088, 6.306], [4.482, 1.883, 6.41], [7.182, 4.684, 6.588], [7.739, 3.024, 11.893], [5.618, 10.251, 8.721], [0.291, 10.341, 8.069], [3.583, 8.041, 5.952], [9.866, 8.601, 6.363], [5.073, 6.066, 6.517], [10.054, 2.414, 6.007], [9.961, 4.579, 11.778], [1.92, 5.383, 12.237], [5.115, 1.253, 9.198], [3.828, 0.559, 10.017], [5.875, 2.416, 5.726], [7.478, 7.368, 6.554], [3.532, 6.531, 6.556], [8.811, 2.454, 8.637], [4.521, 8.03, 11.926], [6.568, 6.095, 7.091], [8.809, 3.733, 9.586], [0.898, 9.724, 12.514], [3.934, 2.265, 13.198], [2.935, 6.519, 8.077], [3.423, 4.884, 10.104], [10.207, 0.818, 5.669], [3.209, 9.513, 6.54], [3.753, 2.582, 14.702], [10.256, 8.797, 11.847], [2.306, 10.028, 14.793], [3.846, 3.631, 12.254], [9.063, 1.168, 9.592], [2.65, 5.409, 5.743], [6.499, 6.269, 8.712], [6.056, 2.089, 10.195], [4.184, 0.282, 6.165], [2.167, 3.931, 6.284], [0.962, 5.637, 9.811], [8.343, 9.506, 8.181], [10.048, 2.59, 7.617], [7.674, 6.816, 9.695], [5.499, 1.764, 12.82], [9.527, 10.202, 9.079], [7.817, 5.697, 10.886], [0.786, 3.398, 5.58], [3.445, 5.089, 11.726], [2.398, 10.062, 13.251], [10.04, 9.386, 10.355], [4.409, 8.359, 10.324], [0.586, 5.733, 11.4], [2.064, 4.099, 7.918], [4.212, 9.59, 9.318], [3.369, 8.866, 12.65], [1.741, 9.798, 5.945], [8.512, 4.244, 11.078], [8.673, 8.107, 7.387], [3.147, 9.31, 8.142], [0.094, 7.217, 11.787], [5.971, 8.563, 12.511], [7.335, 9.123, 11.809], [3.262, 2.797, 5.879], [2.335, 5.307, 8.989], [7.396, 8.232, 10.448], [7.279, 0.268, 11.678], [6.628, 1.781, 11.682], [8.78, 8.916, 12.588], [0.245, 10.005, 6.479], [3.946, 2.724, 24.529], [7.295, 2.566, 17.455], [5.054, 2.647, 20.917], [1.505, 2.723, 24.59], [8.532, 0.991, 17.58], [2.654, 4.473, 24.164], [9.154, 7.972, 22.575], [1.034, 9.76, 19.356], [0.066, 6.222, 23.065], [9.195, 9.728, 24.525], [5.08, 6.287, 20.901], [2.644, 6.194, 20.284], [10.268, 7.992, 18.701], [4.957, 0.97, 18.815], [2.246, 0.96, 18.942], [9.194, 2.727, 24.528], [6.753, 2.725, 24.582], [2.653, 0.973, 24.163], [6.434, 0.975, 22.764], [7.659, 3.465, 20.379], [7.9, 4.474, 24.156], [3.789, 4.471, 20.383], [1.504, 9.721, 24.588], [0.067, 2.724, 23.059], [9.157, 0.981, 22.572], [1.157, 2.707, 19.372], [3.683, 0.965, 20.465], [7.506, 0.869, 19.556], [5.318, 4.49, 18.993], [9.218, 0.955, 15.762], [2.653, 7.972, 24.165], [7.266, 9.92, 17.377], [1.262, 6.196, 18.685], [5.315, 6.225, 23.055], [6.43, 4.475, 22.765], [7.901, 7.974, 24.157], [5.066, 9.786, 20.917], [6.369, 2.589, 19.29], [3.906, 0.975, 22.578], [2.469, 4.193, 18.75], [6.754, 6.225, 24.581], [3.947, 9.727, 24.535], [9.19, 7.81, 20.392], [3.905, 7.979, 22.578], [3.656, 8.001, 20.408], [7.903, 0.975, 24.155], [1.182, 0.974, 22.774], [0.069, 9.722, 23.058], [6.473, 6.385, 17.155], [9.262, 4.487, 20.467], [2.596, 2.725, 20.782], [5.316, 2.724, 23.056], [10.46, 2.858, 20.923], [10.389, 6.23, 20.948], [10.354, 0.964, 18.508], [1.18, 4.475, 22.778], [1.506, 6.222, 24.596], [3.949, 6.225, 24.532], [10.303, 9.506, 20.876], [6.754, 9.726, 24.583], [4.962, 8.111, 18.849], [2.516, 9.747, 20.784], [9.151, 4.481, 22.573], [3.902, 4.479, 22.575], [9.195, 6.224, 24.536], [10.43, 4.387, 18.761], [1.182, 7.969, 22.776], [6.291, 9.839, 19.178], [5.315, 9.726, 23.059], [6.305, 6.45, 19.04], [1.667, 6.205, 16.87], [6.431, 7.976, 22.766], [4.122, 4.705, 16.507], [8.221, 6.016, 19.556], [3.557, 8.131, 16.46], [2.877, 1.069, 12.649], [9.067, 8.31, 16.15], [2.248, 8.201, 18.829], [1.552, 1.655, 16.21], [1.584, 2.039, 10.01], [7.346, 8.302, 19.892], [8.61, 4.8, 16.687], [5.54, 0.858, 15.849], [9.798, 1.497, 13.402]]}, "structure_after_r2SCAN": {"cell_angstrom": [10.5, 10.5, 30.0], "elements": "O O O O O Si Si O O O O O O O Si O O Si O O O Si Si Si Si O O Si O O O Si O Si O O O O O O O Si O O O Si O Si O O Si Si O O Si O Si O O Si Si O O O Si O Si O O Si O Si O O O O Hf Hf O Hf Hf O O O O O O O O Hf O O Hf Hf O Hf O Hf Hf O O O Hf O Hf Hf O Hf O Hf O O O O Hf O Hf Hf O Hf O Hf O Hf O O O O O O O O O O O O O O O Hf Hf Hf O O Rb O Rb O Rb O Rb Rb O Rb Rb Rb", "tags": "000100001100000111100001011101001111100100100110101111101101001110011110211212212211111222212122211111211222112122121222111211122212112221212112111111111111", "positions_angstrom": [[8.595, 2.858, 5.404], [7.49, 2.323, 7.715], [4.572, 2.184, 7.999], [4.268, 6.455, 12.154], [8.938, 7.068, 8.656], [7.246, 3.088, 6.306], [4.482, 1.883, 6.41], [7.182, 4.684, 6.588], [7.746, 3.018, 11.853], [5.485, 10.286, 8.952], [0.291, 10.341, 8.069], [3.583, 8.041, 5.952], [9.866, 8.601, 6.363], [5.073, 6.066, 6.517], [10.054, 2.414, 6.007], [9.97, 4.583, 11.709], [1.87, 5.403, 12.221], [4.963, 1.319, 9.298], [3.57, 0.694, 9.971], [5.875, 2.416, 5.726], [7.478, 7.368, 6.554], [3.532, 6.531, 6.556], [8.811, 2.454, 8.637], [4.379, 8.103, 12.115], [6.568, 6.095, 7.091], [8.785, 3.749, 9.555], [0.938, 9.741, 12.417], [3.986, 2.294, 13.394], [2.935, 6.519, 8.077], [3.393, 4.891, 10.146], [10.207, 0.818, 5.669], [3.209, 9.513, 6.54], [3.856, 2.628, 14.888], [10.237, 8.828, 11.842], [1.747, 10.253, 14.866], [3.785, 3.639, 12.361], [9.057, 1.166, 9.577], [2.65, 5.409, 5.743], [6.499, 6.269, 8.712], [5.91, 2.161, 10.267], [4.184, 0.282, 6.165], [2.167, 3.931, 6.284], [0.963, 5.697, 9.782], [8.343, 9.506, 8.181], [10.048, 2.59, 7.617], [7.666, 6.819, 9.71], [5.532, 1.829, 12.899], [9.527, 10.202, 9.079], [7.81, 5.693, 10.877], [0.786, 3.398, 5.58], [3.414, 5.094, 11.791], [2.282, 10.129, 13.434], [10.035, 9.369, 10.324], [4.072, 8.523, 10.541], [0.56, 5.771, 11.377], [2.064, 4.099, 7.918], [4.024, 9.676, 9.446], [3.331, 8.889, 13.03], [1.741, 9.798, 5.945], [8.51, 4.237, 11.072], [8.673, 8.107, 7.387], [3.147, 9.31, 8.142], [0.026, 7.234, 11.77], [5.909, 8.582, 12.506], [7.264, 9.141, 11.79], [3.262, 2.797, 5.879], [2.335, 5.307, 8.989], [7.335, 8.23, 10.428], [7.182, 0.273, 11.603], [6.595, 1.811, 11.718], [8.734, 8.961, 12.527], [0.245, 10.005, 6.479], [3.999, 2.964, 25.555], [7.163, 2.837, 18.453], [5.095, 2.887, 21.94], [1.557, 2.963, 25.615], [8.4, 1.186, 18.422], [2.706, 4.713, 25.19], [9.207, 8.212, 23.601], [0.975, 9.93, 20.334], [0.118, 6.462, 24.091], [9.247, 9.968, 25.551], [5.134, 6.55, 21.904], [2.685, 6.484, 21.334], [10.339, 8.05, 19.808], [4.886, 1.219, 19.829], [2.09, 1.286, 19.97], [9.247, 2.967, 25.554], [6.805, 2.965, 25.608], [2.705, 1.212, 25.189], [6.486, 1.215, 23.79], [7.763, 3.589, 21.424], [7.952, 4.714, 25.182], [3.898, 4.774, 21.458], [1.557, 9.961, 25.614], [0.12, 2.964, 24.085], [9.209, 1.221, 23.597], [1.322, 3.101, 20.426], [3.662, 1.219, 21.514], [7.532, 1.039, 20.382], [5.397, 4.735, 20.045], [9.204, 1.854, 16.744], [2.706, 8.211, 25.191], [7.034, 10.259, 18.078], [1.326, 6.49, 19.726], [5.368, 6.465, 24.081], [6.482, 4.715, 23.791], [7.953, 8.214, 25.183], [5.133, 10.021, 21.874], [6.419, 2.811, 20.359], [3.959, 1.215, 23.603], [2.605, 4.511, 19.786], [6.806, 6.465, 25.607], [3.999, 9.967, 25.561], [9.187, 8.014, 21.485], [3.957, 8.219, 23.604], [3.686, 8.278, 21.439], [7.956, 1.215, 25.181], [1.234, 1.214, 23.799], [0.121, 9.962, 24.084], [6.545, 6.529, 18.154], [9.318, 4.704, 21.52], [2.663, 3.045, 21.84], [5.368, 2.964, 24.082], [10.517, 3.071, 21.898], [10.437, 6.457, 21.976], [10.204, 0.494, 19.097], [1.232, 4.715, 23.804], [1.559, 6.462, 25.622], [4.002, 6.465, 25.558], [10.311, 9.713, 21.888], [6.807, 9.965, 25.609], [4.977, 8.306, 19.823], [2.549, 10.009, 21.75], [9.204, 4.72, 23.598], [3.955, 4.718, 23.601], [9.247, 6.464, 25.562], [10.487, 4.685, 19.766], [1.234, 8.209, 23.802], [6.224, 10.061, 20.089], [5.368, 9.965, 24.085], [6.328, 6.663, 20.06], [1.766, 6.461, 17.887], [6.484, 8.216, 23.792], [4.184, 4.951, 17.622], [8.16, 6.234, 20.778], [3.616, 8.364, 17.484], [2.969, 1.047, 12.837], [8.706, 8.098, 17.721], [2.311, 8.469, 19.79], [1.382, 1.497, 17.126], [1.333, 2.099, 10.875], [7.471, 8.579, 20.572], [8.765, 4.706, 17.522], [5.157, 1.579, 17.082], [9.475, 0.565, 14.623]]}, "run_times": ["melt and quench of 2 cells with the learned potential PET-MAD, 64 runs (156 atoms): 2,021 to 5,232 s each on 4 vCPUs (AMD EPYC, Intel Xeon).", "r²SCAN relaxation, 121 runs (156 atoms): 140 to 1,164 s each on 16 vCPUs (AMD EPYC, Intel Xeon).", "HSE06 single point, 4 runs (156 atoms): 389 to 1,005 s each on 16 vCPUs (AMD EPYC, Intel Xeon)."]}